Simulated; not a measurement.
{"formula": "Ru6AlSi5", "space_group": "Immm", "property": "electric field gradients and quadrupole couplings", "method": {"name": "r²SCAN", "program": "dft", "known_error": "In our tests on 74 crystals, 83 quadrupole couplings of various elements lay typically 10% from the measured ones, and within 25% four times in five, though small ones can be far off."}, "notes": ["The gradients are for atoms at rest. Vzz is the tensor's principal value of largest size. A coupling is the size of eQVzz/h, for the isotope's tabulated quadrupole moment Q (Stone, IAEA, INDC(NDS)-0833, 2021). A site's number counts its element's sites in the structure's order."], "caution": "Some of these results are doubtful; see the notes after them.", "structure": {"cell": {"a": 4.126, "b": 5.841, "c": 12.381}, "sites": [["Ru", "4g", 0, 0.2567, 0], ["Ru", "8l", 0, 0.2466, 0.3308], ["Al", "2b", 0, 0.5, 0.5], ["Si", "2c", 0.5, 0.5, 0], ["Si", "4i", 0, 0, 0.163], ["Si", "4j", 0.5, 0, 0.3325]], "relaxed_in": "r²SCAN", "starting_structure": "a guess, made by putting other elements into another crystal's structure, and relaxing or resizing it with learned potentials"}, "values": {"sites": {"Ru1": {"Vzz_1e21_V_per_m2": 1.09, "asymmetry": 0.33, "isotope": "101Ru", "quadrupole_coupling_size_MHz": 12.1, "highest_NQR_line_MHz": 3.55}, "Ru2": {"Vzz_1e21_V_per_m2": -0.69, "asymmetry": 0.85, "isotope": "101Ru", "quadrupole_coupling_size_MHz": 7.69, "highest_NQR_line_MHz": 2.08}, "Al": {"Vzz_1e21_V_per_m2": 0.13, "asymmetry": 0.01, "Vzz_axis": "along c", "isotope": "27Al", "quadrupole_coupling_size_MHz": 0.478, "highest_NQR_line_MHz": 0.143}, "Si1": {"Vzz_1e21_V_per_m2": -0.94, "asymmetry": 0.96}, "Si2": {"Vzz_1e21_V_per_m2": 0.48, "asymmetry": 0.99}, "Si3": {"Vzz_1e21_V_per_m2": -0.09, "asymmetry": 0.21}}}, "ground_state": {"method": "r²SCAN", "program": "dft", "energy_above_hull_meV_per_atom": 0, "magnetic_order": "none"}, "notes_on_the_results": {"notes": ["By Löwdin's projections, Al's p orbital along the axis of Vzz holds 0.72 electrons, and the two across it 0.72 each on average. These counts move charge from anions to cations, so they compare only between sites with like neighbours, and to about 0.03 electron. In our tests an imbalance of under 0.2 electron followed the gradient poorly.", "At Ru1, Ru2, Si1, Si2 and Si3, a coarser mesh of k-points may change the gradient by up to a quarter, or by 0.04 × 10²¹ V/m² where it is small.", "Where the asymmetry is near 1, Vzz's sign and axis say little."]}, "run_times": {"this_property": ["r²SCAN single point with electric field gradients (12 atoms, 1,280 k-points): 11 s on 16 vCPUs (AMD EPYC).", "r²SCAN single point with electric field gradients (12 atoms, 576 k-points): 19 s on 4 vCPUs (AMD EPYC).", "r²SCAN single point (12 atoms, 576 k-points): 28 s on 4 vCPUs (AMD EPYC).", "Together these used 6.1 vCPU-minutes."]}}